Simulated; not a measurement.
{"formula": "CsFeOsO6", "space_group": "P312", "property": "Mössbauer parameters", "of": {"nucleus": "189Os"}, "method": {"name": "r²SCAN", "program": "dft", "known_error": "These runs use the DFT code's usual PAW data, as the ground state did."}, "notes": ["The parameters are for atoms at rest. Velocities are for the γ ray of 36.2 keV. They are calculated without the U, on the structure and in the magnetic order that r²SCAN+U gave. The coupling is eQVzz, for the ground level's tabulated quadrupole moment Q of +860 mb (Stone, IAEA, INDC(NDS)-0833, 2021).", "The hyperfine field rests on the calculated magnetic order, leaves out its orbital and dipolar parts, which can be as large, and isn't given as a value. It has hardly been tested at this nucleus, and may be several times off.", "The isomer shift is against a source of ¹⁸⁹Ir, from the density at the nucleus by a straight line that is fitted to the measured shifts of 5 sites. So few sites, none of them in an alloy, make the known error itself unsure, and three of them are complex ions, which we calculated in salts of our own choice. We haven't compared this nucleus's calculated couplings with measured ones.", "Spin–orbit coupling is left out, which can move the gradients at and beside Os. In our tests it moved some heavy elements' by next to nothing, and Bi's in Bi₂Se₃ by over half.", "The gradients are those of the magnetic state, whose order, uneven filling of the orbitals or slight distortion can give a site a gradient or an asymmetry that the structure's symmetry forbids.", "The remaining notes are on the crystal's structure and ground state.", "In our tests on oxides, the gap in r²SCAN with a U missed measured ones by 0.5 eV on average, and was about as often too wide as too narrow.", "r²SCAN+U can choose the wrong magnetic order, or give one to a crystal that really has none."], "values": {"sites": {"Os": {"isomer_shift_mm_per_s": -2.58, "quadrupole_coupling_mm_per_s": -10.67, "Vzz_1e21_V_per_m2": -15.0, "asymmetry": 0.01, "Vzz_axis": "along c", "contact_hyperfine_field_T": null}}}, "structure": {"cell": {"a": 5.245, "c": 6.551}, "sites": [["Cs", "1a", 0, 0, 0], ["Fe", "1d", "1/3", "2/3", 0.5], ["Os", "1f", "2/3", "1/3", 0.5], ["O", "6l", 0.4164, 0.0221, 0.6654]], "relaxed_in": "r²SCAN+U (U = 2.5 eV on Fe)", "starting_structure": "a calculated one from the Alexandria database"}, "ground_state": {"method": "r²SCAN+U", "program": "dft", "energy_above_hull_meV_per_atom": 124, "magnetic_order": "antiferromagnetic"}, "notes_on_the_results": {"notes": ["At Os the calculation gives a contact hyperfine field of size 0.1 T.", "By Löwdin's projections in the DFT code, Os's d orbitals hold 5.38 electrons, and dxy + dx²−y² − (dxz + dyz)/2 − dz² is +0.03, with z along the axis of Vzz. These counts move charge from anions to cations, so they compare only between sites with like neighbours, and to about 0.03 electron. A positive imbalance makes Vzz more positive, but uneven p orbitals, which aren't counted, often outweigh it."]}, "run_times": {"this_property": ["r²SCAN single point with electric field gradients (18 atoms, 120 k-points, spin-polarised): 3.0 min on 4 vCPUs (Intel Xeon).", "r²SCAN single point (18 atoms, 36 k-points, spin-polarised): 29 s on 4 vCPUs (Intel Xeon).", "r²SCAN single point (18 atoms, 120 k-points, spin-polarised): 22 s on 16 vCPUs (Intel Xeon).", "r²SCAN single point (18 atoms, 120 k-points, spin-polarised): 24 s on 16 vCPUs (AMD EPYC).", "Together these used 26 vCPU-minutes."]}}